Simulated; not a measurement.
{"formula": "Pd2As", "space_group": "P-62m", "property": "relaxed structure and formation energy", "method": {"name": "r²SCAN", "program": "dft", "known_error": "On compounds other than oxides and halides in our tests, it missed measured formation enthalpies by 0.06 eV per atom and volumes by 1.6% on average. Its competing phases and elements may have used any of our builds. Put on one zero, their energies agreed within 0.13 meV per atom in nine of ten, but about one magnetic run in fifty ended in another state."}, "notes": ["A learned potential took the relaxation's first steps, and DFT finished it. No distortion of lower symmetry was looked for, except any that an order of spins or orbitals brings, so the crystal may be unstable against one.", "The hull is built from a list of measured and predicted phases of these elements, in the same method. Most of those were relaxed by a learned potential and then loosely by DFT, which in a few left the potential's cell as it was.", "In our tests the cohesive energies of 22 transition metals missed by 0.4 eV per atom on average, and a compound carries its elements' errors in proportion.", "The states at the Fermi level are averaged over about 0.1 eV.", "A label such as Pd1 counts that element's sites, in the structure's order.", "A real form can lie above another if it is made at high pressure or temperature. DFT can also misrank two forms, as r²SCAN puts rutile above anatase, and hcp Co above bcc."], "structure": {"cell": {"a": 6.662, "c": 3.663}, "sites": [["Pd", "3f", 0.3943, 0, 0], ["Pd", "3g", 0.7352, 0, 0.5], ["As", "1a", 0, 0, 0], ["As", "2d", "1/3", "2/3", 0.5]], "relaxed_in": "r²SCAN", "before_relaxation": {"source": "a calculated one from the Materials Project", "space_group": "P-62m", "cell": {"a": 6.66, "c": 3.672}, "sites": [["Pd", "3f", 0.3929, 0, 0], ["Pd", "3g", 0.7349, 0, 0.5], ["As", "1a", 0, 0, 0], ["As", "2d", "1/3", "2/3", 0.5]]}}, "values": {"formation_energy_eV_per_atom": -0.359, "energy_above_hull_meV_per_atom": 14, "cohesive_energy_eV_per_atom": 4.05, "band_gap_eV": 0.0, "states_at_fermi_level_per_eV_per_atom": 0.54, "unenhanced_sommerfeld_coefficient_mJ_per_K2_per_mol_of_atoms": 1.27, "density_g_per_cm3": 10.18, "volume_Å3_per_atom": 15.64, "magnetic_order": "none", "dimensions_of_bonding": 3, "is_polar": false, "nearest_neighbours_Å": {"Pd–As": 2.48}, "neighbours": {"Pd1": "5 As (1 at 2.63 and 4 at 2.75 Å) and 6 Pd (2 at 2.92 and 4 at 2.96 Å)", "Pd2": "4 As (2 at 2.48 and 2 at 2.54 Å) and 8 Pd (2 at 2.92, 4 at 2.96 and 2 at 3.06 Å) [PdAs₄ tetrahedron, angles 92 to 116°]", "As1": "9 Pd (6 at 2.54 and 3 at 2.63 Å) [AsPd₉ tricapped trigonal prism]", "As2": "9 Pd (3 at 2.48 and 6 at 2.75 Å)"}, "lowest_mixture_of_other_formulas": [{"formula": "Pd7As3", "space_group": "R-3", "share_of_atoms": 0.909, "formation_energy_eV_per_atom": -0.376, "structure_is_by_analogy": true}, {"formula": "PdAs2", "space_group": "Pa-3", "share_of_atoms": 0.091, "formation_energy_eV_per_atom": -0.345, "structure_is_from": "the Materials Project"}], "energy_above_that_mixture_meV_per_atom": 14}, "measured": ["Measured: band gap 0 eV (Fe2P type (C22), a metal, no gap).", "Measured: density 10.44 g/cm³ (β, Fe2P type (C22), X-ray density).", "Measured: density 10.33 g/cm³ (β, Fe2P type (C22), directly measured density).", "Measured on AsPd2 (Cmc21): volume 14.98 Å³/atom (diffraction)."], "notes_on_the_results": {"notes": ["Through its 5 As, Pd1 shares edges with 12 Pd, and corners with 16 Pd (Pd–As–Pd 120 to 138°). Through its 4 As, Pd2 shares edges with 8 Pd, and corners with 16 Pd (Pd–As–Pd 92 to 139°).", "The formation energy is relative to fcc Pd (ferromagnetic in r²SCAN, unlike the real metal; the moments lower that metal by about 10 meV per Pd atom) and black As (not its usual form).", "Another structure of this formula, a measured one (COD 9012381) in space group Cmc2_1, lies 12 meV per atom below the crystal. That structure has a formation energy of −0.372 eV per atom and 15.6 Å³ per atom, and is listed with 12 atoms in its primitive cell. On its own mesh of k-points, that structure's gap is zero in r²SCAN.", "The relaxed crystal is itself among the listed phases, one from the Materials Project, and the Materials Project or the COD lists a sample in its space group.", "No lower state came from starting with parallel spins."]}, "run_times": {"relaxation_and_ground_state": ["r²SCAN single point, 5 runs (9 atoms): from 15 s (96 k-points, spin-polarised) to 27 s (896 k-points) on 4 vCPUs (AMD EPYC), summing to 93 s.", "r²SCAN relaxation (9 atoms, 360 k-points, 5 steps): 21 s on 4 vCPUs (AMD EPYC).", "r²SCAN relaxation (9 atoms, 896 k-points, 5 steps): 13 s on 16 vCPUs (AMD EPYC).", "r²SCAN single point with band energies (9 atoms, 396 k-points, bands at 148 k-points): 31 s on 4 vCPUs (AMD EPYC).", "Together these used 13 vCPU-minutes."]}}